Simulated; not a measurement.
{"material": "amorphous Nb₆₈Al₃₂ oxide", "family": "optical oxide films and glasses", "design": {"base": "Nb", "second": "Al", "second_percent": 32, "third": null, "third_percent": 0, "fourth": null, "fourth_percent": 0}, "nominal_atomic_percent": {"Al": 10.06, "Nb": 21.38, "O": 68.55}, "method": "One cell of this glass, which learned potentials quenched from the melt and DFT then relaxed. One cell's values scatter about the glass's. Springs kept the hot anions from pairing. So fast a quench leaves more disorder than a real glass has, and the composition may really crystallise or unmix. VASP then calculated the cells in r²SCAN+rVV10 at one k-point, without spin. A cell counts as relaxed if no force is over 0.15 eV/Å. A learned potential proposes how the ions follow a strain or a field, and directions in which it slides are pinned. That can leave one cell's modulus a fifth too high. The moduli are Voigt's averages, an upper bound. Neighbours are counted within 1.32 times the cation's usual distance to its three nearest anions, and their means are over the cations. The mean bond length averages each kind of bond's median. The formation energy is from the elements' crystals and molecules, whose runs had their own cutoff and k-meshes, with no correction. The electrons' responses are plain r²SCAN's. The spectrum is of independent electrons on a finer mesh, with the empty bands raised by HSE06's shift. Tauc's line is fitted where α is 30,000 to 200,000 per cm, and no gap is given where it ends well below the cells' lowest transitions. The index is at 633 nm, from ε∞ in a finite field, with that spectrum's dispersion.", "check_against_measurements": {"summary": "Against measurements on dense films and bulk glasses of oxides and oxynitrides, this method's mean error, and its root-mean-square error in a change, were: density 1% low and 5% (45 cases); Young's modulus 18% low and 21% (29 cases); index 1% high and 3% (34 cases); dielectric constant κ 3% low and 37% (76 cases); Tauc gap 13% low and 23% (31 cases, and 1 with no value). Over amorphous materials of all sorts, they were 1% high and 2% for 50 bond lengths, and 1% high and 13% for 53 coordination numbers. No formation energy or thermal conductivity was compared.", "properties": {"density": {"bar": "met", "least_change_taken_as_resolved": "12%"}, "Young's modulus": {"bar": "missed, with an error in a change of 21% (23% among films), against a bar of 11% and 64% for predicting no change", "least_change_taken_as_resolved": "26%"}, "refractive index": {"bar": "missed, with an error in a change of 4.1% among films, against a bar of 3.5% and 19% for predicting no change", "least_change_taken_as_resolved": "7%"}, "dielectric constant κ": {"bar": "missed, with an error in a change of 37% (45% among films), against a bar of 15% and 90% for predicting no change", "least_change_taken_as_resolved": "57%"}, "Tauc gap": {"bar": "missed, with an error in a change of 23%, against a bar of 9% and 39% for predicting no change", "least_change_taken_as_resolved": "26%"}, "mean bond length": {"bar": "missed, with an error in a change of 2.7% among films, against a bar of 2% and 22% for predicting no change", "least_change_taken_as_resolved": "4%"}, "mean coordination number": {"bar": "missed, with an error in a change of 13% (15% among films), against a bar of 10% and 69% for predicting no change", "least_change_taken_as_resolved": "17%"}}}, "atoms_in_the_cell": {"Al": 10, "Nb": 22, "O": 70}, "density_g_per_cm3": 3.653, "youngs_modulus_gpa": 61.553, "mean_coordination": 4.969, "mean_bond_length_angstrom": 1.89, "formation_energy_ev_per_atom": -2.908, "static_dielectric_constant": 15.452, "refractive_index": 1.9, "tauc_gap_ev": 4.525, "bulk_modulus_gpa": 43.849, "shear_modulus_gpa": 24.309, "electronic_dielectric_constant": 3.462, "hse06_gap_between_levels_at_gamma_ev": 4.523, "failures": [], "structure_from_the_learned_potential": {"cubic_cell_side_angstrom": 11.598, "positions_angstrom": {"Al": [[6.002, 6.753, 7.892], [10.895, 4.116, 10.06], [2.692, 11.458, 9.26], [10.257, 1.958, 7.709], [3.466, 7.163, 4.611], [2.093, 9.919, 1.855], [1.415, 8.951, 5.009], [3.568, 0.772, 1.681], [11.141, 9.944, 2.819], [4.143, 5.091, 9.694]], "Nb": [[4.773, 3.115, 3.78], [3.144, 6.775, 1.212], [8.897, 1.605, 10.794], [0.033, 0.213, 5.668], [6.206, 6.526, 2.78], [6.466, 3.756, 0.423], [5.656, 11.284, 10.756], [4.562, 10.324, 4.373], [7.911, 9.617, 2.869], [8.218, 5.11, 9.266], [6.886, 1.018, 2.247], [8.056, 5.475, 5.587], [1.724, 3.352, 0.56], [1.389, 3.413, 4.234], [5.346, 11.27, 7.128], [0.387, 0.047, 11.578], [4.199, 8.453, 9.964], [7.878, 1.77, 5.27], [0.078, 6.335, 5.922], [1.408, 3.015, 8.342], [9.547, 9.245, 6.181], [3.808, 4.436, 6.688]], "O": [[8.34, 0.877, 3.7], [1.108, 9.264, 3.283], [2.214, 1.652, 9.103], [2.923, 9.617, 9.508], [5.334, 4.853, 3.345], [6.208, 10.632, 3.472], [10.894, 11.154, 4.061], [5.411, 9.386, 11.103], [7.074, 5.215, 1.217], [3.643, 6.667, 10.377], [8.269, 9.388, 4.778], [3.176, 2.34, 0.603], [1.112, 3.568, 2.39], [3.467, 1.948, 3.094], [9.71, 6.28, 5.809], [2.226, 11.475, 0.901], [1.006, 11.227, 9.937], [2.279, 5.207, 0.591], [0.828, 1.72, 4.651], [3.118, 4.111, 4.487], [7.801, 11.074, 1.563], [8.816, 8.517, 7.554], [6.772, 6.523, 6.362], [3.63, 11.51, 7.755], [3.246, 8.936, 4.891], [8.331, 4.576, 7.536], [10.017, 3.055, 11.11], [5.633, 2.805, 1.876], [5.163, 7.481, 3.942], [4.972, 6.727, 1.219], [10.2, 10.936, 6.719], [3.883, 6.111, 6.0], [5.088, 5.247, 8.169], [5.543, 9.766, 6.132], [0.304, 1.413, 7.302], [10.034, 0.237, 11.355], [2.629, 8.547, 0.841], [0.211, 10.186, 1.21], [0.19, 4.683, 4.874], [9.565, 1.86, 6.106], [11.271, 8.411, 5.686], [6.144, 1.774, 4.002], [7.104, 8.169, 2.126], [4.34, 0.233, 5.295], [11.008, 3.406, 8.436], [9.668, 9.132, 2.53], [7.125, 6.57, 9.263], [1.015, 3.863, 10.31], [6.804, 0.901, 6.542], [7.582, 3.654, 10.346], [4.998, 4.258, 10.968], [1.665, 7.143, 5.188], [5.999, 10.863, 8.878], [5.009, 8.091, 8.366], [5.285, 0.369, 1.174], [2.855, 6.636, 2.989], [9.904, 5.531, 9.915], [7.77, 3.648, 5.065], [0.52, 1.841, 0.425], [9.177, 1.471, 8.973], [1.311, 10.554, 5.843], [2.073, 3.404, 6.563], [2.996, 4.236, 8.63], [5.021, 3.323, 5.861], [7.767, 6.092, 3.836], [3.472, 10.708, 2.795], [0.535, 5.867, 7.519], [7.857, 2.192, 1.065], [4.027, 0.339, 10.4], [7.047, 0.928, 10.66]]}}, "structure_relaxed_by_dft": {"cubic_cell_side_angstrom": 11.6, "positions_angstrom": {"Al": [[6.001, 6.757, 7.892], [10.903, 4.13, 10.063], [2.684, 11.479, 9.258], [10.253, 1.958, 7.707], [3.472, 7.157, 4.604], [2.084, 9.927, 1.848], [1.416, 8.942, 5.014], [3.557, 0.78, 1.699], [11.15, 9.943, 2.833], [4.124, 5.1, 9.689]], "Nb": [[4.782, 3.117, 3.794], [3.141, 6.787, 1.194], [8.894, 1.63, 10.799], [0.047, 0.207, 5.677], [6.225, 6.52, 2.772], [6.438, 3.735, 0.413], [5.649, 11.298, 10.755], [4.554, 10.332, 4.384], [7.914, 9.62, 2.88], [8.201, 5.095, 9.274], [6.887, 1.02, 2.233], [8.069, 5.471, 5.605], [1.731, 3.346, 0.555], [1.424, 3.397, 4.235], [5.347, 11.297, 7.125], [0.375, 0.052, 11.587], [4.168, 8.473, 9.95], [7.889, 1.758, 5.256], [0.098, 6.311, 5.917], [1.401, 3.03, 8.328], [9.554, 9.235, 6.171], [3.812, 4.445, 6.681]], "O": [[8.346, 0.837, 3.693], [1.116, 9.265, 3.287], [2.217, 1.674, 9.092], [2.899, 9.636, 9.463], [5.367, 4.835, 3.347], [6.199, 10.608, 3.483], [10.901, 11.156, 4.069], [5.36, 9.403, 11.102], [7.045, 5.195, 1.213], [3.627, 6.676, 10.379], [8.246, 9.405, 4.792], [3.187, 2.337, 0.61], [1.138, 3.547, 2.395], [3.462, 1.942, 3.124], [9.726, 6.282, 5.829], [2.219, 11.489, 0.902], [1.001, 11.256, 9.941], [2.303, 5.193, 0.601], [0.858, 1.704, 4.661], [3.143, 4.141, 4.48], [7.782, 11.057, 1.556], [8.814, 8.505, 7.541], [6.778, 6.521, 6.364], [3.637, 11.553, 7.757], [3.25, 8.928, 4.891], [8.325, 4.562, 7.538], [10.03, 3.065, 11.119], [5.61, 2.796, 1.868], [5.173, 7.454, 3.946], [4.97, 6.744, 1.223], [10.21, 10.924, 6.715], [3.888, 6.125, 6.003], [5.082, 5.254, 8.172], [5.519, 9.775, 6.142], [0.3, 1.417, 7.305], [10.027, 0.268, 11.387], [2.636, 8.566, 0.816], [0.207, 10.191, 1.223], [0.215, 4.67, 4.856], [9.572, 1.851, 6.1], [11.282, 8.397, 5.69], [6.163, 1.763, 3.987], [7.13, 8.151, 2.133], [4.345, 0.259, 5.288], [11.003, 3.398, 8.448], [9.67, 9.137, 2.555], [7.115, 6.559, 9.27], [1.02, 3.881, 10.307], [6.816, 0.911, 6.539], [7.59, 3.626, 10.358], [4.987, 4.262, 10.957], [1.673, 7.134, 5.187], [5.991, 10.891, 8.886], [5.019, 8.105, 8.374], [5.277, 0.368, 1.201], [2.856, 6.66, 2.975], [9.888, 5.529, 9.902], [7.774, 3.642, 5.062], [0.518, 1.85, 0.414], [9.18, 1.469, 8.979], [1.321, 10.544, 5.854], [2.084, 3.406, 6.541], [2.988, 4.245, 8.616], [5.029, 3.314, 5.867], [7.775, 6.093, 3.851], [3.454, 10.721, 2.809], [0.582, 5.807, 7.504], [7.872, 2.2, 1.089], [4.016, 0.34, 10.41], [7.019, 0.971, 10.699]]}}, "run_times": ["melt and quench on the learned potential PET-MAD-S 1.6 (with VASP's single points, to correct its pressure), 6 runs (101 to 102 atoms): 6,811 to 16,386 s each on 4 vCPUs (AMD EPYC).", "r²SCAN+rVV10 relaxation in VASP, 6 runs (101 to 102 atoms): 446 to 1,905 s each on 16 vCPUs (AMD EPYC, Intel Xeon).", "r²SCAN response to a field in VASP, 4 runs (101 to 102 atoms): 2,357 to 4,189 s each on 16 vCPUs (AMD EPYC).", "r²SCAN+rVV10 force constants in VASP, 4 runs (101 to 102 atoms): 548 to 1,974 s each on 16 vCPUs (AMD EPYC).", "r²SCAN+rVV10 elastic constants in VASP, 6 runs (101 to 102 atoms): 969 to 2,019 s each on 16 vCPUs (AMD EPYC, Intel Xeon).", "HSE06 levels in VASP, 4 runs (101 to 102 atoms): 209 to 569 s each on 16 vCPUs (AMD EPYC).", "r²SCAN optical spectrum in VASP, 4 runs (101 to 102 atoms): 698 to 1,546 s each on 16 vCPUs (AMD EPYC, Intel Xeon)."]}